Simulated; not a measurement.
{"formula": "CsVBr3", "space_group": "P6_3/mmc", "property": "infrared spectrum", "method": {"name": "r²SCAN+U+rVV10 (U = 1 eV on V), from the harmonic vibrations at Γ and the Born charges, with those charges from Berry phases, and with the electronic permittivity in HSE06", "program": "dft", "known_error": "In our tests of r²SCAN on 200 measured infrared and Raman lines of 41 crystals, half of the frequencies were within 1.6% and nine in ten within 7%, soft ones worst, but no intensity was compared with a measurement; none of those tests was on a magnet."}, "notes": ["By symmetry, the optical modes are A1g + E1g + 3E2g, seen in Raman spectra alone; 2A2u + 3E1u, seen in infrared spectra alone; and A2g + 2B1g + B1u + 2B2u + 2E2u, seen in neither.", "Only a few kinds of bond are examined in naming a mode's motion, so it may also stretch others.", "The magnetic order has less symmetry than the atoms, and the modes are averaged over its domains, so any splitting that it causes is left out.", "The lines are at their harmonic, transverse frequencies. Stability away from Γ wasn't calculated. Intensities are areas, averaged over directions and for a mole of the formula as it's written. A relative one has the largest as 100, and is null where symmetry forbids the line. Brackets give the direction of the field that is absorbed. Only the main shares of the kinetic energy are given.", "The remaining notes are on the crystal's structure and ground state.", "In our tests on five chlorides and bromides, the gap in r²SCAN with a U was up to 1.5 eV too narrow.", "r²SCAN+U+rVV10 can choose the wrong magnetic order, or give one to a crystal that really has none."], "caution": "Some of these results are doubtful; see the notes after them.", "values": {"infrared_active_lines": 5, "strongest_line_cm-1": 210, "its_intensity_km_per_mol": 125, "total_intensity_km_per_mol": 308, "highest_polar_longitudinal_frequency_cm-1": 256, "lines": [{"frequency_cm-1": 43, "symmetry": "B1g", "relative_intensity": null, "raman_active": false, "kinetic_energy": "Cs 100%"}, {"frequency_cm-1": 45, "symmetry": "A2g", "relative_intensity": null, "raman_active": false, "kinetic_energy": "Br 100%"}, {"frequency_cm-1": 48, "symmetry": "A2u (∥ c)", "relative_intensity": 14, "raman_active": false, "kinetic_energy": "Cs 69%, Br 25%"}, {"frequency_cm-1": 48, "symmetry": "E2g", "relative_intensity": null, "raman_active": true, "kinetic_energy": "Cs 88%"}, {"frequency_cm-1": 60, "symmetry": "E1u (⊥ c)", "relative_intensity": 35, "raman_active": false, "kinetic_energy": "Cs 66%, Br 27%"}, {"frequency_cm-1": 82, "symmetry": "B1u", "relative_intensity": null, "raman_active": false, "kinetic_energy": "Br 100%"}, {"frequency_cm-1": 92, "symmetry": "E2g", "relative_intensity": null, "raman_active": true, "kinetic_energy": "Br 88%"}, {"frequency_cm-1": 98, "symmetry": "E2u", "relative_intensity": null, "raman_active": false, "kinetic_energy": "Br 86%"}, {"frequency_cm-1": 104, "symmetry": "E1u (⊥ c)", "relative_intensity": 3, "raman_active": false, "kinetic_energy": "Br 93%"}, {"frequency_cm-1": 104, "symmetry": "E1g", "relative_intensity": null, "raman_active": true, "kinetic_energy": "Br 100%"}, {"frequency_cm-1": 122, "symmetry": "B2u", "relative_intensity": null, "raman_active": false, "kinetic_energy": "Br 82%, V 18%"}, {"frequency_cm-1": 136, "symmetry": "E2g", "relative_intensity": null, "raman_active": true, "kinetic_energy": "Br 100%"}, {"frequency_cm-1": 139, "symmetry": "B1g", "relative_intensity": null, "raman_active": false, "kinetic_energy": "Br 100%"}, {"frequency_cm-1": 166, "symmetry": "A1g", "relative_intensity": null, "raman_active": true, "kinetic_energy": "Br 100%"}, {"frequency_cm-1": 205, "symmetry": "E2u", "relative_intensity": null, "raman_active": false, "kinetic_energy": "V 86%", "motion": "stretches V–Br"}, {"frequency_cm-1": 210, "symmetry": "A2u (∥ c)", "relative_intensity": 100, "raman_active": false, "kinetic_energy": "V 82%, Br 18%", "motion": "stretches V–Br"}, {"frequency_cm-1": 244, "symmetry": "E1u (⊥ c)", "relative_intensity": 94, "raman_active": false, "kinetic_energy": "V 76%, Br 24%", "motion": "stretches V–Br"}, {"frequency_cm-1": 252, "symmetry": "B2u", "relative_intensity": null, "raman_active": false, "kinetic_energy": "V 82%, Br 18%", "motion": "stretches V–Br"}]}, "structure": {"cell": {"a": 7.534, "c": 6.305}, "sites": [["Cs", "2c", "1/3", "2/3", 0.25], ["V", "2a", 0, 0, 0], ["Br", "6h", 0.8374, 0.6748, 0.25]], "relaxed_in": "r²SCAN+U+rVV10 (U = 1 eV on V)", "starting_structure": "a measured one from the Crystallography Open Database"}, "ground_state": {"method": "r²SCAN+U+rVV10", "program": "dft", "energy_above_hull_meV_per_atom": 0, "magnetic_order": "antiferromagnetic"}, "notes_on_the_results": {"notes": ["Those differ slightly, which adds to the error of any difference between the runs, and can by itself fail a check.", "The field's k-mesh was a little too coarse. So HSE06's response is corrected by half of the change that PBEsol+U shows from that mesh to a converged one, since HSE06's electronic permittivity changed by about that share in our tests. Uncorrected, the mean electronic permittivity is 3.25. In our tests HSE06's electronic permittivity was 5% below the measured one in MnO, and 7 to 25% below PBEsol+U's in four oxides.", "The second strongest line, at 244 cm⁻¹, is 94% as strong as the strongest, so a small error could make them change places.", "The Born charges, as means over directions and each element's atoms, are 1.40 for Cs, 1.57 for V and −0.99 for Br. A line's dipole needn't follow from the mean Born charges, since their principal values run from 1.31 to 2.08 for V and from −1.22 to −0.62 for Br."]}, "run_times": {"this_property": ["r²SCAN+U+rVV10 finite-difference Γ-point phonons with their ground state (20 atoms, 18 k-points, spin-polarised): 2.2 min on 16 vCPUs (AMD EPYC).", "r²SCAN+U+rVV10 single point with Berry-phase polarisation, 13 runs (20 atoms, 24 k-points, spin-polarised): 9 to 26 s each on 16 vCPUs (AMD EPYC), summing to 4.2 min.", "HSE06 single point (20 atoms, 4 k-points, spin-polarised): 21 s on 16 vCPUs (AMD EPYC).", "HSE06 DFPT permittivity and Born charges with their ground state (20 atoms, 4 k-points, spin-polarised): 12 min on 32 vCPUs (AMD EPYC).", "PBEsol+U single point (20 atoms, 18 k-points, spin-polarised): 16 s on 4 vCPUs (AMD EPYC).", "PBEsol+U single point (20 atoms, 64 k-points, spin-polarised): 13 s on 16 vCPUs (AMD EPYC).", "PBEsol+U single point with band energies, 2 runs (20 atoms, 64 k-points, spin-polarised): 19 s (bands at 35 k-points) and 25 s (bands at 48 k-points) on 16 vCPUs (AMD EPYC).", "PBEsol+U DFPT permittivity and Born charges with their ground state (20 atoms, 4 k-points, spin-polarised): 40 s on 16 vCPUs (AMD EPYC).", "PBEsol+U DFPT permittivity and Born charges with their ground state (20 atoms, 24 k-points, further k-points of its own for the field's response, spin-polarised): 39 s on 16 vCPUs (AMD EPYC).", "Together these used 8.7 vCPU-hours."]}}